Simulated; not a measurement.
{"formula": "Zr2ZnSb3", "space_group": "P-4m2", "property": "relaxed structure and formation energy", "method": {"name": "r²SCAN", "program": "dft", "known_error": "On compounds other than oxides and halides in our tests, it missed measured formation enthalpies by 0.06 eV per atom and volumes by 1.6% on average. Its competing phases and elements may have used one too. Put on one zero, their energies agreed within 0.13 meV per atom in nine of ten, but about one magnetic run in fifty ended in another state."}, "notes": ["A learned potential took the relaxation's first steps, and DFT finished it. No distortion of lower symmetry was looked for, except any that an order of spins or orbitals brings, so the crystal may be unstable against one.", "The values with spin–orbit coupling rest on a further run, with no atom moved. All the others leave it out.", "The hull is built from a list of measured and predicted phases of these elements, in the same method. Most of those were relaxed by a learned potential and then loosely by DFT, which in a few left the potential's cell as it was.", "In our tests the cohesive energies of 22 transition metals missed by 0.4 eV per atom on average, and a compound carries its elements' errors in proportion.", "The states at the Fermi level are averaged over about 0.1 eV.", "A label such as Sb1 counts that element's sites, in the structure's order.", "The formation energy is relative to ω-Zr (lower in r²SCAN than its usual form), hcp Zn and rhombohedral Sb.", "Our list of phases has no other structure of this formula, so none was compared."], "structure": {"cell": {"a": 3.957, "c": 8.654}, "sites": [["Zr", "2g", 0, 0.5, 0.2661], ["Zn", "1a", 0, 0, 0], ["Sb", "1b", 0.5, 0.5, 0], ["Sb", "2g", 0, 0.5, 0.6254]], "relaxed_in": "r²SCAN", "before_relaxation": {"source": "a calculated one, made by putting other elements into a structure from the Materials Project or the Crystallography Open Database and relaxing it with the learned potential PET-OMat", "space_group": "P-4m2", "cell": {"a": 3.956, "c": 8.677}, "sites": [["Zr", "2g", 0, 0.5, 0.2629], ["Zn", "1a", 0, 0, 0], ["Sb", "1b", 0.5, 0.5, 0], ["Sb", "2g", 0, 0.5, 0.6219]]}}, "values": {"formation_energy_eV_per_atom": -0.596, "energy_above_hull_meV_per_atom": 5, "cohesive_energy_eV_per_atom": 4.01, "band_gap_eV": 0.0, "states_at_fermi_level_per_eV_per_atom": 0.47, "unenhanced_sommerfeld_coefficient_mJ_per_K2_per_mol_of_atoms": 1.11, "density_g_per_cm3": 7.51, "volume_Å3_per_atom": 22.59, "magnetic_order": "none", "formation_energy_with_spin_orbit_eV_per_atom": -0.596, "band_gap_with_spin_orbit_eV": 0.0, "states_at_fermi_level_with_spin_orbit_per_eV_per_atom": 0.48, "dimensions_of_bonding": 3, "is_polar": false, "nearest_neighbours_Å": {"Zn–Sb": 2.8, "Zr–Sb": 2.95}, "neighbours": {"Zr": "7 Sb (4 at 2.95, 2 at 3.04 and 1 at 3.11 Å) and 2 Zn at 3.04 Å", "Zn": "4 Sb at 2.80 Å and 4 Zr at 3.04 Å", "Sb1": "4 Zn at 2.80 Å and 4 Zr at 3.04 Å", "Sb2": "5 Zr (4 at 2.95 and 1 at 3.11 Å)"}, "shortest_distances_of_other_pairs_Å": {"Sb–Sb": 3.54, "Zr–Zr": 3.96, "Zn–Zn": 3.96}, "lowest_mixture_of_other_formulas": [{"formula": "Zr4ZnSb7", "space_group": "P4bm", "share_of_atoms": 0.721, "formation_energy_eV_per_atom": -0.62, "structure_is_by_analogy": true}, {"formula": "ZrSb", "space_group": "Cmcm", "share_of_atoms": 0.159, "formation_energy_eV_per_atom": -0.814, "structure_is_from": "the Materials Project"}, {"formula": "Zr5Zn39", "space_group": "C2/m", "share_of_atoms": 0.12, "formation_energy_eV_per_atom": -0.203, "structure_is_from": "the Materials Project"}], "energy_above_that_mixture_meV_per_atom": 5}, "notes_on_the_results": {"notes": ["No lower state came from starting with parallel or opposed spins."]}, "run_times": {"relaxation_and_ground_state": ["r²SCAN single point, 10 runs: from 8 s (6 atoms, 256 k-points, light settings) to 30 s (12 atoms, 128 k-points, spin-polarised, light settings) on 4 vCPUs (AMD EPYC), summing to 3.1 min.", "r²SCAN single point (12 atoms, 128 k-points, spin-polarised, light settings): 15 s on 16 vCPUs (AMD EPYC).", "r²SCAN relaxation (6 atoms, 294 k-points, 4 steps): 16 s on 4 vCPUs (AMD EPYC).", "r²SCAN relaxation (6 atoms, 648 k-points, 5 steps): 13 s on 16 vCPUs (AMD EPYC).", "r²SCAN single point with band energies (6 atoms, 300 k-points, bands at 160 k-points): 23 s on 4 vCPUs (AMD EPYC).", "r²SCAN single point with density of states (6 atoms, 128 k-points, 1,024-point k-mesh for the density of states): 17 s on 4 vCPUs (AMD EPYC).", "r²SCAN+SOC single point with density of states (6 atoms, 128 k-points, 1,024-point k-mesh for the density of states): 24 s on 16 vCPUs (AMD EPYC).", "Together these used 30 vCPU-minutes."]}}